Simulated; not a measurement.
{"formula": "Mg2RhZn6", "space_group": "P4_2/mnm", "property": "Bader charges", "method": {"name": "r²SCAN, with Bader's analysis of the density", "program": "our DFT code", "known_error": "In our tests on over 100 crystals, our DFT code's and VASP's mean charges of an element differed by 0.01 e in the median, and by about 0.3 e at most, in perchlorates, where our DFT code's match a calculation with all the electrons."}, "notes": ["A Bader charge is not an oxidation state: in a salt it's usually smaller, and in an alloy it also counts how the atoms share the space.", "Our own script averages the atoms' charges, and gives any maximum of the density on a bond between two like atoms of a non-metal or metalloid to those atoms.", "Electrons between the atoms, as in an electride, count as an atom's unless the density has a maximum there."], "values": {"mean_charges_e": {"Mg": 1.59, "Rh": -1.27, "Zn": -0.32}, "mean_basin_volumes_Å3": {"Mg": 5.5, "Rh": 22.0, "Zn": 16.6}}, "structure": {"cell": {"a": 8.299, "c": 3.841}, "sites": [["Mg", "4f", 0.3398, 0.3398, 0], ["Rh", "2a", 0, 0, 0], ["Zn", "4g", 0.3336, 0.6664, 0], ["Zn", "8i", 0.002, 0.6636, 0]], "relaxed_in": "r²SCAN", "starting_structure": "a calculated one from the Alexandria database"}, "ground_state": {"method": "r²SCAN", "program": "our DFT code", "energy_above_hull_meV_per_atom": 96, "magnetic_order": "none"}, "run_times": {"this_property": ["Our DFT code, r²SCAN single point with Bader charges (18 atoms, 350 k-points): 80 s on 4 vCPUs (Intel Xeon)."]}}